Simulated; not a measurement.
{"formula": "MgAu2Sb", "space_group": "P4/mmm", "property": "plasma frequency and Fermi velocity", "method": {"name": "r²SCAN", "program": "The DFT code and BoltzTraP2 26.3.1", "known_error": "In our tests on 28 metals, its plasma frequencies missed the measured ones by 13% in the median and were mostly too high, most of all in the magnets Fe and FeSn, at 1.7 and 2.6 times the measured."}, "notes": ["BoltzTraP2 interpolated the bands from 413 irreducible k-points. The sums over the Fermi surface are at 300 K, without spin–orbit coupling. The plasma frequency is Drude's, unscreened. All electrons are taken to have one mean free path λ, which isn't calculated. Correlations that make electrons heavier are left out."], "values": {"plasma_frequency_eV": 5.83, "rms_fermi_velocity_1e5_m_per_s": 9.72, "resistivity_times_mean_free_path_1e-16_ohm_m2": 14.9, "lowest_plasma_frequency_eV": 3.57, "highest_plasma_frequency_eV": 6.68, "resistivity_times_mean_free_path_along_best_axis_1e-16_ohm_m2": 11.6, "resistivity_times_mean_free_path_along_worst_axis_1e-16_ohm_m2": 33.9}, "structure": {"cell": {"a": 3.722, "c": 5.763}, "sites": [["Mg", "1a", 0, 0, 0], ["Au", "2h", 0.5, 0.5, 0.2369], ["Sb", "1b", 0, 0, 0.5]], "relaxed_in": "r²SCAN", "starting_structure": "a calculated one from the Alexandria database"}, "ground_state": {"method": "r²SCAN", "program": "dft", "energy_above_hull_meV_per_atom": 150, "magnetic_order": "none"}, "notes_on_the_results": {"notes": ["The plasma frequency is 6.68 eV in the ab plane and 3.57 along c, with a root mean square of 5.83. On their own k-mesh, these sums have 0.27 states per eV and atom at the Fermi level.", "The resistivity times λ is 11.6 × 10⁻¹⁶ Ω m² in the ab plane and 33.9 along c, with a harmonic mean of 14.9.", "The remaining notes are on the crystal's structure and ground state.", "The crystal's relaxation began in space group Pmmm with 4 atoms in the primitive cell, and ended within 0.03 Å of the higher symmetry of space group P4/mmm."]}, "run_times": {"this_property": ["r²SCAN single point with band energies, 3 runs (4 atoms, 560 k-points): from 17 s (bands at 175 k-points) to 22 s (bands at 320 k-points) on 4 vCPUs (Intel Xeon), summing to 61 s.", "BoltzTraP2, band interpolation and Boltzmann transport, 2 runs (4 atoms, 6 bands): 8 s (175 irreducible k-points) and 9 s (413 irreducible k-points) on 4 vCPUs (AMD EPYC).", "Together these used 5.2 vCPU-minutes."]}}